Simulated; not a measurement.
{"formula": "HgCr2S4", "space_group": "Fd-3m", "property": "relaxed structure and ground state", "method": {"name": "BEEF-vdW", "program": "VASP 6.6.1", "in_general": "The crystal is relaxed with density functional theory in VASP, a plane-wave PAW code, using BEEF-vdW, a nonlocal van der Waals functional that was trained on molecules, solids and surfaces, with spin. DFT starts from a learned potential's guess (PET-MAD or PET-OMat) where that lies near the starting structure, and from the starting structure too where the guess goes far. A few collinear magnetic orders are tried wherever a moment survives, and the relaxation keeps the starting symmetry unless such an order lowers it. All this is at 0 K, for perfectly ordered crystals, without zero-point energy, spin–orbit coupling or a Hubbard U. VASP gives the energies, forces and stresses, and our own optimiser moves the atoms and the cell, with the stress corrected for the finite cutoff."}, "values": {"volume_Å3_per_atom": 20.17, "density_g_per_cm3": 5.09, "formation_energy_eV_per_atom": -0.578, "band_gap_eV": 0.11, "least_direct_gap_eV": 0.31, "magnetic_order": "ferromagnetic", "net_spin_moment_μB_per_formula_unit": 6.0, "largest_atomic_spin_moment_μB": 2.8}, "structure": {"origin_choice": 2, "cell": {"a": 10.415}, "sites": [["Hg", "8a", 0.125, 0.125, 0.125], ["Cr", "16d", 0.5, 0.5, 0.5], ["S", "32e", 0.267, 0.267, 0.267]], "relaxed_in": "BEEF-vdW", "starting_structure": "a calculated one from the Materials Project", "before_relaxation": {"space_group": "Fd-3m", "origin_choice": 2, "cell": {"a": 10.3}, "sites": [["Hg", "8a", 0.125, 0.125, 0.125], ["Cr", "16d", 0.5, 0.5, 0.5], ["S", "32e", 0.2659, 0.2659, 0.2659]]}}, "notes_on_the_results": {"notes": ["Relaxed HgCr₂S₄: space group Fd-3m, 14 atoms in the primitive cell, 20.17 Å³ per atom, 5.09 g/cm³", "Neighbours: Hg has 4 S at 2.56 Å [HgS₄ tetrahedron]. Cr has 6 S at 2.44 Å [CrS₆ octahedron, angles 81 to 99°]. S has 3 Cr at 2.44 Å and 1 Hg at 2.56 Å. The shortest Cr–Cr distance is 3.68 Å.", "Formation energy: −0.578 eV per atom, from fcc Hg (space group Fm-3m, not its usual form; BEEF-vdW hardly binds mercury, so this is a much expanded insulator, and not the metal), antiferromagnetic bcc Cr (space group Im-3m) and orthorhombic S₈ (space group Fddd).", "Magnetism: ferromagnetic, with a net moment of 6.00 μB per formula unit (μ₀M = 0.495 T). The moments within atomic spheres, whose radii are about 0.4 of each atom's shortest bond and so grow with it, are Cr 2.80, S −0.08 μB.", "This is the lowest state found from six collinear starts. On the structure relaxed from parallel spins, rougher runs with fewer k-points give the states these energies in meV per Cr, by the share of Cr–Cr pairs that are opposed: parallel, 0; 1/4 at 3.68 Å and half at 6.38 Å, +11.7; 1/3 at 3.68 Å and 2/3 at 6.38 Å, +14.4; 2/3 at 3.68 Å and 1/3 at 6.38 Å, +42. With each relaxed and with the full k-points, the best other state lies 11.2 meV per Cr higher. The gap depends on that small lead: on the k-points of the final runs in BEEF-vdW, the opposed order at +11.2 meV per Cr has a gap about 0.8 eV wider than this one's. The list leaves out further states, from +51 up.", "Band gap (BEEF-vdW): 0.11 eV, from the top of the valence bands at a point near k = (0.44, 0.44, 0) in the majority spin to the bottom of the conduction bands at Γ in the other. The least direct gap within one spin is 0.31 eV, at Γ. Here k is in the reciprocal axes of the conventional cell."]}, "run_times": {"this_calculation": ["VASP, BEEF-vdW single point, 6 runs (14 atoms): from 28 s (3×3×3 k-mesh, light settings) to 1.9 min (4×4×4 k-mesh, spin-polarised) on 16 vCPUs, summing to 7.0 min.", "VASP, BEEF-vdW single point, 4 runs (28 atoms, 32 k-points, spin-polarised): from 5.9 min to 7.5 min (both of those: light settings) on 32 vCPUs, summing to 26 min.", "The learned potential PET-OMat, finite-difference Hessian to precondition DFT's relaxation, 2 runs: 9 s (14 atoms) and 10 s (28 atoms) on 4 vCPUs (AMD EPYC).", "VASP, BEEF-vdW relaxation (14 atoms, 4×4×4 k-mesh, spin-polarised, 3 steps): 7.8 min on 16 vCPUs (Intel Xeon).", "VASP, BEEF-vdW relaxation (28 atoms, 25 k-points, spin-polarised, 5 steps): 18 min on 32 vCPUs (Intel Xeon).", "VASP, BEEF-vdW single point with band energies (14 atoms, 4×4×4 k-mesh, bands at 45 k-points, spin-polarised): 6.8 min on 16 vCPUs (Intel Xeon).", "Together these used 29 vCPU-hours."]}}